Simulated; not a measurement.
{"formula": "LaScZn2Ga2", "space_group": "P-3m1", "property": "electric field gradients and quadrupole couplings", "method": {"name": "r²SCAN", "program": "dft", "known_error": "In our tests on 74 crystals, 83 quadrupole couplings of various elements lay typically 10% from the measured ones, and within 25% four times in five, though small ones can be far off."}, "notes": ["The gradients are for atoms at rest. Vzz is the tensor's principal value of largest size. A coupling is the size of eQVzz/h, for the isotope's tabulated quadrupole moment Q (Stone, IAEA, INDC(NDS)-0833, 2021)."], "caution": "Some of these results are doubtful; see the notes after them.", "structure": {"cell": {"a": 4.348, "c": 7.396}, "sites": [["La", "1a", 0, 0, 0], ["Sc", "1b", 0, 0, 0.5], ["Zn", "2d", "1/3", "2/3", 0.3077], ["Ga", "2d", "1/3", "2/3", 0.714]], "relaxed_in": "r²SCAN", "starting_structure": "a calculated one from the Alexandria database"}, "values": {"sites": {"La": {"Vzz_1e21_V_per_m2": -5.93, "asymmetry": 0.0, "isotope": "139La", "quadrupole_coupling_size_MHz": 29.6, "highest_NQR_line_MHz": 6.33}, "Sc": {"Vzz_1e21_V_per_m2": -0.96, "asymmetry": 0.0, "isotope": "45Sc", "quadrupole_coupling_size_MHz": 5.09, "highest_NQR_line_MHz": 1.09}, "Zn": {"Vzz_1e21_V_per_m2": 5.09, "asymmetry": 0.0, "isotope": "67Zn", "quadrupole_coupling_size_MHz": 15.0, "highest_NQR_line_MHz": 4.51}, "Ga": {"Vzz_1e21_V_per_m2": 4.05, "asymmetry": 0.0, "Vzz_axis": "along c", "isotope": "69Ga", "quadrupole_coupling_size_MHz": 16.7, "highest_NQR_line_MHz": 8.37}}}, "ground_state": {"method": "r²SCAN", "program": "dft", "energy_above_hull_meV_per_atom": 0, "magnetic_order": "none"}, "notes_on_the_results": {"notes": ["By Löwdin's projections, Ga's p orbital along the axis of Vzz holds 0.98 electrons, and the two across it 1.05 each on average. These counts move charge from anions to cations, so they compare only between sites with like neighbours, and to about 0.03 electron. In our tests an imbalance of under 0.2 electron followed the gradient poorly.", "At La, Sc and Zn, a coarser mesh of k-points may change the gradient by up to a quarter, or by 0.04 × 10²¹ V/m² where it is small."]}, "run_times": {"this_property": ["r²SCAN single point with electric field gradients (6 atoms, 3,600 k-points): 20 s on 16 vCPUs (AMD EPYC).", "r²SCAN single point with electric field gradients (6 atoms, 1,944 k-points): 26 s on 4 vCPUs (AMD EPYC).", "r²SCAN single point (6 atoms, 972 k-points, spin-polarised): 84 s on 4 vCPUs (AMD EPYC).", "Together these used 13 vCPU-minutes."]}}